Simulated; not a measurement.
{"formula": "PbSe3", "space_group": "Pnma", "property": "relaxed structure and formation energy", "method": {"name": "r²SCAN+rVV10", "program": "dft"}, "notes": ["A learned potential took the relaxation's first steps, and DFT finished it. No distortion of lower symmetry was looked for, except any that an order of spins or orbitals brings, so the crystal may be unstable against one.", "The hull is built from a list of measured and predicted phases of these elements, in the same method. Most of those were relaxed by a learned potential and then loosely by DFT, which in a few left the potential's cell as it was.", "Without spin–orbit coupling, which lowers free atoms of Tl, Pb, Bi and Po, the cohesive energy is too high.", "A label such as Se1 counts that element's sites, in the structure's order.", "The formation energy is relative to fcc Pb and trigonal Se.", "Our list of phases has no other structure of this formula, so none was compared."], "caution": "Some of these results are doubtful; see the notes after them.", "values": {"formation_energy_eV_per_atom": -0.235, "energy_above_hull_meV_per_atom": 99, "cohesive_energy_eV_per_atom": 3.04, "band_gap_eV": 0.0, "states_at_fermi_level_per_eV_per_atom": 0.013, "unenhanced_sommerfeld_coefficient_mJ_per_K2_per_mol_of_atoms": 0.03, "density_g_per_cm3": 6.48, "volume_Å3_per_atom": 28.46, "magnetic_order": "none", "formation_energy_with_spin_orbit_eV_per_atom": -0.186, "band_gap_with_spin_orbit_eV": 0.0, "states_at_fermi_level_with_spin_orbit_per_eV_per_atom": null, "dimensions_of_bonding": 3, "is_polar": false, "nearest_neighbours_Å": {"Se–Se": 2.39, "Pb–Se": 3.02}, "neighbours": {"Pb": "7 Se at 3.02 to 3.38 Å [2 more Se at 3.78 to 3.82 Å]", "Se1": "2 Se at 2.39 Å (101° apart) and 1 Pb at 3.38 Å", "Se2": "1 Se at 2.39 Å and 3 Pb (1 at 3.02, 1 at 3.07 and 1 at 3.13 Å)"}, "lowest_mixture_of_other_formulas": [{"formula": "PbSe", "space_group": "Fm-3m", "share_of_atoms": 0.5, "formation_energy_eV_per_atom": -0.669, "structure_is_from": "the Materials Project"}, {"formula": "Se", "share_of_atoms": 0.5}], "energy_above_that_mixture_meV_per_atom": 99}, "structure": {"cell": {"a": 8.444, "b": 7.601, "c": 7.096}, "sites": [["Pb", "4c", 0.1224, 0.25, 0.0967], ["Se", "4c", 0.0488, 0.25, 0.5653], ["Se", "8d", 0.1367, 0.4931, 0.751]], "relaxed_in": "r²SCAN+rVV10", "before_relaxation": {"source": "a calculated one from the Alexandria database", "space_group": "Pnma", "cell": {"a": 9.14, "b": 7.529, "c": 7.042}, "sites": [["Pb", "4c", 0.1321, 0.25, 0.1053], ["Se", "4c", 0.0354, 0.25, 0.5615], ["Se", "8d", 0.1211, 0.5006, 0.7488]]}}, "notes_on_the_results": {"notes": ["The values with spin–orbit coupling rest on a further run, with no atom moved. All the others leave it out. In our tests on four compounds of Pb, formation energies lay 0.12 eV per atom below measured enthalpies on average without the coupling, and 0.03 below with it. The states vary steeply with energy near the Fermi level, so their average can be far from the density at that level itself.", "The states at the Fermi level are averaged over about 0.1 eV. The mesh of k-points doesn't resolve so few, so they and the Sommerfeld coefficient are only rough.", "Through its 7 Se, Pb shares edges with 4 Pb, and corners with 4 Pb.", "No moments survive from a start with parallel spins.", "Any gap is under 0.05 eV, as the valence and conduction bands touch or nearly do. They are at most 0.03 eV apart.", "With spin–orbit coupling it has no gap, as the valence and conduction bands overlap by at least 0.02 eV.", "Its bands, in r²SCAN+rVV10, touch or overlap only slightly, and that functional can close a real gap."], "on_the_method": {"known_error": "On compounds with a large volume per atom in our tests, it missed measured formation enthalpies by 0.06 eV per atom and volumes by 1.7% on average. Its competing phases and elements may have used any of our builds. Put on one zero, their energies agreed within 0.13 meV per atom in nine of ten, but about one magnetic run in fifty ended in another state."}}, "run_times": {"relaxation_and_ground_state": ["The learned potential PET-MAD, first guess at the structure, which DFT may not use (16 atoms): 13 s on 4 vCPUs (AMD EPYC).", "r²SCAN+rVV10 single point, 3 runs (16 atoms): from 13 s (36 k-points, light settings) to 32 s (24 k-points, spin-polarised) on 4 vCPUs (AMD EPYC), summing to 66 s.", "r²SCAN+rVV10 relaxation, 3 runs (16 atoms): from 11 s (48 k-points, 2 steps) to 23 s (48 k-points, 10 steps) on 16 vCPUs (AMD EPYC), summing to 47 s.", "r²SCAN+rVV10 single point with band energies, 2 runs (16 atoms, 54 k-points): 11 s (bands at 21 k-points) and 21 s (bands at 73 k-points) on 16 vCPUs (AMD EPYC).", "r²SCAN+rVV10 single point with density of states (16 atoms, 54 k-points, 432-point k-mesh for the density of states): 27 s on 16 vCPUs (AMD EPYC).", "r²SCAN+rVV10+SOC single point with density of states (16 atoms, 54 k-points, 432-point k-mesh for the density of states): 60 s on 16 vCPUs (AMD EPYC).", "r²SCAN+rVV10+SOC single point with band energies (16 atoms, 54 k-points, bands at 15 k-points): 29 s on 16 vCPUs (AMD EPYC).", "Together these used 57 vCPU-minutes."]}}